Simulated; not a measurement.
{"series": "RhCl(PF3)* → RhCl* + PF3*, on the clean faces of conductors", "what_changes": "the face", "about": "These values are gathered from the members' own records, and the series may have further members that aren't given here. A pair of members is compared in the methods that have both. The methods disagree on it if two put it in opposite orders, each by more than any stated margin, and it's otherwise too close to tell if one is within that margin. Signs are counted likewise. A percentage is null where the mean size is within the margin. Agreement between methods doesn't show that they're right.", "quantities": [{"quantity": "the reaction's energy, in eV", "methods_and_checks": ["Plane-wave PAW DFT. rev-vdW-DF2 made the structures and vibrations, from starts that learned potentials proposed, and r²SCAN+rVV10, optB88-vdW and RPBE are single points on those structures. optB88-vdW is close kin to rev-vdW-DF2, so their agreement shows little, and RPBE has no dispersion, so it binds large fragments too weakly. A star marks what is adsorbed. Each fragment is alone in its cell on a clean face, where a film that grows is crowded and rough. Energies are electronic, with no zero-point energy unless they say so. Against 9 binding energies of H, O and small molecules on Ru, Rh and Ir, derived from measurements, the mean absolute error was 0.33 eV (29% of the mean size) in rev-vdW-DF2, 0.49 (43%) in r²SCAN+rVV10, 0.33 (29%) in optB88-vdW and 0.29 (25%) in RPBE. In rev-vdW-DF2, all of them were too strong. RPBE's error is mostly that of NH₃ and two alkanes, which it binds too weakly or not at all. In rev-vdW-DF2, 7 differences between them of over 0.2 eV (0.61 on average) were 25% off, and 100% had the right sign. So rev-vdW-DF2 missed our pass mark (0.2 eV and 25%, with differences under 50% off and 85% right in sign). Trends between faces are barely tested. No measured case had a halogen, a precursor or a large ligand, or was on Mo or a compound. In all 26 whole reactions that were checked against tabulated enthalpies (of metal halides, carbonyls and RuO₄), all four methods put the way from the gaseous precursor to the film too far uphill, by a mean 1.6 to 1.9 eV a molecule (47% to 57% of the mean size). Their spread doesn't show this error, and how it's shared among the steps is unknown."], "members": [{"member": "MnP-type RhSi(011)", "rev-vdW-DF2": 0.52, "r²SCAN+rVV10": 0.57, "optB88-vdW": 0.5, "RPBE": 0.51}, {"member": "Rh(100)", "rev-vdW-DF2": -0.11, "r²SCAN+rVV10": -0.1, "optB88-vdW": -0.12, "RPBE": -0.28}, {"member": "Rh(111)", "rev-vdW-DF2": 0.23, "r²SCAN+rVV10": 0.29, "optB88-vdW": 0.2, "RPBE": 0.17}, {"member": "Rh(211)", "rev-vdW-DF2": -0.22, "r²SCAN+rVV10": -0.26, "optB88-vdW": -0.18, "RPBE": -0.29}, {"member": "RhAl(110)", "rev-vdW-DF2": 0.29, "r²SCAN+rVV10": 0.24, "optB88-vdW": 0.31, "RPBE": 0.27}], "agreement": {"margin": 0.05, "all methods but RPBE": {"on_each_member's_sign": {"agree": 5, "disagree": 0}, "on_each_pair's_order": {"agree": 9, "disagree": 0, "too_close_to_tell": 1}}, "all methods": {"on_each_member's_sign": {"agree": 5, "disagree": 0}, "on_each_pair's_order": {"agree": 8, "disagree": 0, "too_close_to_tell": 2}}, "r²SCAN+rVV10 against rev-vdW-DF2": {"on_each_member's_sign": {"agree": 5, "disagree": 0}, "on_each_pair's_order": {"agree": 9, "disagree": 0, "too_close_to_tell": 1}, "mean_difference": 0.006, "mean_absolute_difference_as_percent_of_the_mean_size": 15.3, "mean_absolute_difference_in_changes_between_members_as_percent_of_their_mean_size": 16.5}, "optB88-vdW against rev-vdW-DF2": {"on_each_member's_sign": {"agree": 5, "disagree": 0}, "on_each_pair's_order": {"agree": 10, "disagree": 0}, "mean_difference": 0.0, "mean_absolute_difference_as_percent_of_the_mean_size": 8.8, "mean_absolute_difference_in_changes_between_members_as_percent_of_their_mean_size": 9.6}, "RPBE against rev-vdW-DF2": {"on_each_member's_sign": {"agree": 5, "disagree": 0}, "on_each_pair's_order": {"agree": 9, "disagree": 0, "too_close_to_tell": 1}, "mean_difference": -0.066, "mean_absolute_difference_as_percent_of_the_mean_size": 24.1, "mean_absolute_difference_in_changes_between_members_as_percent_of_their_mean_size": 19.7}}}, {"quantity": "the barrier, as the rise from the reactants to the highest of them, the top and the products, in eV", "methods_and_checks": ["Plane-wave PAW DFT. rev-vdW-DF2 made the structures and vibrations, from starts that learned potentials proposed, and r²SCAN+rVV10, optB88-vdW and RPBE are single points on those structures. optB88-vdW is close kin to rev-vdW-DF2, so their agreement shows little, and RPBE has no dispersion, so it binds large fragments too weakly. A star marks what is adsorbed. Each fragment is alone in its cell on a clean face, where a film that grows is crowded and rough. Energies are electronic, with no zero-point energy unless they say so. Against 15 barriers of small molecules on Ru, Rh, Ir and NiAl, derived from measurements (three are those of functionals that match molecular beams, one of them RPBE), the mean absolute error was 0.41 eV (46% of the mean size) in rev-vdW-DF2, 0.50 (55%) in r²SCAN+rVV10, 0.35 (39%) in optB88-vdW and 0.16 (18%) in RPBE. On average rev-vdW-DF2 put the 7 from the gas 0.56 eV (77%) too low, the 5 splittings on the surface 0.29 eV (31%) too low and the 3 recombinations 0.28 eV (22%) too high. In rev-vdW-DF2, 29 differences between them of over 0.2 eV (0.87 on average) were 58% off, and 86% had the right sign. So rev-vdW-DF2 missed our pass mark (0.2 eV and 25%, with differences under 50% off and 85% right in sign). RPBE met it. Trends between faces are barely tested. No measured case had a halogen, a precursor or a large ligand, or was on Mo or a silicide. In all 26 whole reactions that were checked against tabulated enthalpies (of metal halides, carbonyls and RuO₄), all four methods put the way from the gaseous precursor to the film too far uphill, by a mean 1.6 to 1.9 eV a molecule (47% to 57% of the mean size). Their spread doesn't show this error, and how it's shared among the steps is unknown."], "members": [{"member": "MnP-type RhSi(011)", "note": "The Rh–P distance is already 3.11 Å in the minimum before this saddle, which is past what counts as a bond. ", "rev-vdW-DF2": 1.49, "r²SCAN+rVV10": 1.54, "optB88-vdW": 1.41, "RPBE": 1.4}, {"member": "Rh(100)", "rev-vdW-DF2": 0.12, "r²SCAN+rVV10": 0.0, "optB88-vdW": 0.14, "RPBE": 0.34}, {"member": "Rh(111)", "rev-vdW-DF2": 0.46, "r²SCAN+rVV10": 0.5, "optB88-vdW": 0.46, "RPBE": 0.53}, {"member": "Rh(211)", "rev-vdW-DF2": 0.27, "r²SCAN+rVV10": 0.17, "optB88-vdW": 0.36, "RPBE": 0.46}, {"member": "RhAl(110)", "rev-vdW-DF2": 0.82, "r²SCAN+rVV10": 0.8, "optB88-vdW": 0.81, "RPBE": 0.78}], "agreement": {"margin": 0.05, "all methods but RPBE": {"on_each_member's_sign": {"agree": 4, "disagree": 0, "too_close_to_tell": 1}, "on_each_pair's_order": {"agree": 10, "disagree": 0}}, "all methods": {"on_each_member's_sign": {"agree": 4, "disagree": 0, "too_close_to_tell": 1}, "on_each_pair's_order": {"agree": 10, "disagree": 0}}, "r²SCAN+rVV10 against rev-vdW-DF2": {"on_each_member's_sign": {"agree": 4, "disagree": 0, "too_close_to_tell": 1}, "on_each_pair's_order": {"agree": 10, "disagree": 0}, "mean_difference": -0.03, "mean_absolute_difference_as_percent_of_the_mean_size": 10.4, "mean_absolute_difference_in_changes_between_members_as_percent_of_their_mean_size": 14.6}, "optB88-vdW against rev-vdW-DF2": {"on_each_member's_sign": {"agree": 5, "disagree": 0}, "on_each_pair's_order": {"agree": 10, "disagree": 0}, "mean_difference": 0.004, "mean_absolute_difference_as_percent_of_the_mean_size": 6.3, "mean_absolute_difference_in_changes_between_members_as_percent_of_their_mean_size": 11.2}, "RPBE against rev-vdW-DF2": {"on_each_member's_sign": {"agree": 5, "disagree": 0}, "on_each_pair's_order": {"agree": 10, "disagree": 0}, "mean_difference": 0.07, "mean_absolute_difference_as_percent_of_the_mean_size": 19.3, "mean_absolute_difference_in_changes_between_members_as_percent_of_their_mean_size": 25.8}}}]}